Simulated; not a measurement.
{"fragment": "SiHI2", "formula": "SiHI2", "covered_by": "CH2CHCH2*, 3 in the cell, or 2.9 a nm²", "face": "δ-Ni₂Si(100)", "about": "Part of a network of reactions for the thermal atomic layer deposition of Ni2Si on itself. The slab was cut from the crystal at rev-vdW-DF2's lattice (a = 5.016, b = 3.715, c = 7.040 Å), and is 6.9 Å thick, with its lowest 44% of atoms held and Ni outermost. In rev-vdW-DF2 it had the lowest surface energy, by only 1 to 3%, of 57 endings of 9 low-index faces that aren't polar, each in its smallest cell, at chemical potentials midway between those of the film's equilibria with its two neighbouring solids. In rev-vdW-DF2's tests of this slab with Cl, CO and an adatom, a finer k-mesh than the energies' moved an energy of adsorption by up to 0.007 eV (0.5%), a wider cell (where the site was the same) by 0.009 eV (0.7%), and more held layers by 0.07 eV (5.0%), where the percentages are of those energies' mean size. The film is taken to be this form of the crystal, though it may grow in another, or be amorphous.", "method": "Plane-wave PAW DFT in our DFT code. rev-vdW-DF2 made the structures and vibrations, from starts that learned potentials proposed, and r²SCAN+rVV10, optB88-vdW and RPBE are single points on those structures. optB88-vdW is close kin to rev-vdW-DF2, so their agreement shows little. RPBE has no dispersion, so it binds large fragments too weakly, to the slab and to each other. A star marks what is adsorbed. Energies are electronic, with no zero-point energy unless they say so. PET-MAD ran with D3 dispersion. The slab is Ni48Si24, with its lowest 32 atoms held, in a cell of 1.05 nm² by 25 Å, with a dipole correction. Its k-mesh is 2×2 shifted for structures and 3×3 for energies, which are extrapolated from a Gaussian smearing of 0.2 eV. Each energy had a search for lower electronic states. rev-vdW-DF2's also tested for a magnet, and the other methods have spin only where it found one. In a bond or a structure the slab's atoms are marked (s) and the layer's (l), and z is from the slab's highest atom under the layer alone. Atoms count as bonded within 1.22 times the sum of their covalent radii plus 0.1 Å, and hollows of different stacking aren't told apart. Wavenumbers are with the slab held still, so by the reduced mass the stretch of a bond to one of its atoms is too low, by up to about half where that atom is much the lighter. The layer is held still too, so the stretch of a heavy atom's bond to one of its light atoms can be several times too low. The layer's copies are spectators, and whatever the equation names is added to them. Every structure has that same count, which stay whole on the slab but are arranged anew, and its energy is taken against the layer alone, as its own search arranged it, which needn't be the lowest way. What is added can squeeze the spectators into the rest of a small cell, which can cost more than on a wide face at this coverage. Only a metal atom that is added, bare or in a complex, may bond to spectators, and not if one of its ligands is their like. Any other bond to one counts as another species, and so as another step. Whether such a layer would form, or last at a process's temperature, isn't tested here.", "the_layer_alone_in_rev-vdW-DF2": {"copies_by_their_bonds": {"C to 1 Ni (×3)": 3}}, "known_errors": ["Against 9 binding energies of H, O and small molecules on Ru, Rh and Ir, derived from measurements, the mean absolute error was 0.33 eV (29% of the mean size) in rev-vdW-DF2, 0.49 (43%) in r²SCAN+rVV10, 0.33 (29%) in optB88-vdW and 0.29 (25%) in RPBE. In rev-vdW-DF2, all of them were too strong. RPBE's error is mostly that of NH₃ and two alkanes, which it binds too weakly or not at all. In rev-vdW-DF2, 7 differences between them of over 0.2 eV (0.61 on average) were 25% off, and 100% had the right sign. So rev-vdW-DF2 missed our pass mark (0.2 eV and 25%, with differences under 50% off and 85% right in sign). Trends between faces are barely tested. No measured case had a halogen, a precursor or a large ligand, or was on Mo or a compound.", "That check is of clean faces. Among spectators only two values were checked, water's binding among O on Ru and CO's barrier to burning among O on Rh (with 0.44 of a layer, against the measured 0.5), and the mean absolute error was 0.18 eV (20% of the mean size) in rev-vdW-DF2, 0.33 (37%) in r²SCAN+rVV10, 0.18 (21%) in optB88-vdW and 0.27 (30%) in RPBE. These are too few for a pass.", "A lower arrangement may exist. A fragment that is no step's reactant has seldom had such a start.", "Of 161 random states and tops on covered faces, a search twice as long from another seed found one lower by over 0.1 eV for 29 (18%), by 1.12 eV at most, and only a higher one for 25. It found one for 1 of the 2 that had none.", "In 14 random cases with no spin in the narrower cells, VASP's r²SCAN+rVV10 gave the saddles' heights over their two ends within 0.008 eV of this program's on average (1.0% of their mean size), and 0.04 eV at worst."], "search": "The learned potential PET-MAD relaxed 64 starts, and then 32 changes to the lowest. Some were set aside, as it broke up (10 starts); it bonded to a spectator (8 starts). Another learned potential relaxed the lowest again. DFT relaxed 5 of the proposed structures.", "reaction": "2 HI(g) + SiH4(g) → SiHI2* + 2.5 H2(g)", "its_energy_eV": {"covered": {"rev-vdW-DF2": -2.92, "r²SCAN+rVV10": -3.24, "optB88-vdW": -2.83, "RPBE": -1.01, "range": "2.23 eV, 89% of their mean size (0.41 eV without RPBE)", "signs": "agree"}, "clean": {"rev-vdW-DF2": -3.98, "r²SCAN+rVV10": -4.37, "optB88-vdW": -3.83, "RPBE": -2.77}}, "rise_from_the_clean_face_eV": {"rev-vdW-DF2": 1.05, "r²SCAN+rVV10": 1.13, "optB88-vdW": 1.0, "RPBE": 1.76, "range": "0.76 eV, 62% of their mean size (0.13 eV without RPBE)", "signs": "agree"}, "in_rev-vdW-DF2": {"bonded": "I to 1 Ni (×2); Si to 3 Ni and 2 Si", "bonded_on_the_clean_face": "I to 1 Ni (×2); Si to 3 Ni", "bonds_to_the_slab_Å": {"I1–Ni(s)": [2.58], "Si2–Ni(s)": [2.26, 2.26, 2.38], "Si2–Si(s)": [2.8, 2.91], "I4–Ni(s)": [2.6]}, "own_bonds_Å": {"I1–Si2": 2.71, "Si2–H3": 1.48, "Si2–I4": 2.81}, "bader_charge_e": -0.04, "bader_charges_e": {"I1": -0.32, "Si2": 1.23, "H3": -0.63, "I4": -0.32}, "work_function_eV": {"the_layer_alone": 4.24, "with_it": 4.54}, "wavenumbers_cm-1": "40 67 77 87 101 106 205 288 309 630 774 2201", "to_the_nearest_spectators_Å": ["I4–H(l) 2.60", "I4–H(l) 2.68", "I1–H(l) 2.73"], "structure_Å": "I1 0.00 0.00 2.52; Si2 0.52 -2.13 0.92; H3 -0.47 -2.95 1.65; I4 2.56 -2.99 2.64; Ni(s) 0.00 -0.16 -0.05; Ni(s) 0.60 -2.16 -1.46; Si(s) 1.13 -4.37 -0.83; Si(s) -1.63 -1.74 -0.83; Ni(s) 2.51 -2.74 0.05; H(l) 5.02 -3.57 2.00; H(l) 3.06 -0.46 1.91; H(l) 0.10 2.53 1.50"}, "doubts": ["Some of these results are doubtful; see the notes after them."], "notes_on_the_results": {"doubts": ["In rev-vdW-DF2 1 of 6 starts of SiHI2* on the clean face didn't stay as they were. The lowest of those became SiHI* + I*, 0.05 eV below the given state, which may be short-lived."]}, "run_times": ["a search for a fragment's layers with the learned potential PET-MAD (152 atoms): 7,235 s on 16 vCPUs (AMD EPYC).", "anneals by molecular dynamics, and relaxations with a learned potential, and not DFT (96 atoms): 108 s on one shared H100.", "relaxations with a learned potential, and not DFT, 2 runs (96 to 100 atoms): 2 s each on one shared H100.", "rev-vdW-DF2 relaxation of a slab in our DFT code, 10 runs (96 to 100 atoms): 77 to 379 s each on 16 vCPUs (AMD EPYC, Intel Xeon).", "rev-vdW-DF2 single point on a slab in our DFT code, with a search for lower electronic states, 4 runs (96 to 100 atoms): 38 to 453 s each on 16 vCPUs (AMD EPYC, Intel Xeon).", "a search for a fragment's poses with the learned potential PET-MAD (76 atoms): 546 s on 16 vCPUs (AMD EPYC).", "a search for a fragment's poses among spectators with the learned potential PET-MAD (100 atoms): 430 s on 16 vCPUs (AMD EPYC).", "r²SCAN+rVV10 single point on a slab in our DFT code, with a search for lower electronic states, 2 runs (96 to 100 atoms): 150 to 183 s each on 16 vCPUs (AMD EPYC).", "optB88-vdW single point on a slab in our DFT code, with a search for lower electronic states, 2 runs (96 to 100 atoms): 65 to 129 s each on 16 vCPUs (AMD EPYC, Intel Xeon).", "RPBE single point on a slab in our DFT code, with a search for lower electronic states, 2 runs (96 to 100 atoms): 63 to 133 s each on 16 vCPUs (AMD EPYC, Intel Xeon).", "rev-vdW-DF2 force constants of an adsorbate by finite differences in our DFT code (100 atoms): 714 s on 16 vCPUs (Intel Xeon)."]}